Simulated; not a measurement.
{"formula": "SrPbSiS4", "space_group": "P2_1/m", "property": "spin–orbit splittings at the band edges", "method": {"name": "r²SCAN with spin–orbit coupling", "program": "dft", "known_error": "In our tests on 11 semiconductors with no atom heavier than tellurium, r²SCAN's split-off energies were typically 5% under the measured ones (in Carrier and Wei, arXiv:cond-mat/0403409), while its gaps are usually too narrow, and its spin splittings have had only one test against measurement (Sakano et al., arXiv:1205.3005)."}, "notes": ["The bands, and so the gap, were made self-consistent with spin–orbit coupling, with no atom moved.", "The crystal has an inversion, which with time reversal keeps every level twofold, so no band's spins are split.", "Coordinates of k are in the reciprocal axes of the conventional cell.", "The remaining notes are on the crystal's structure and ground state.", "The gap in r²SCAN+rVV10 is typically 20 to 30% too narrow, by our tests.", "With spin–orbit coupling a gap in r²SCAN+rVV10 is usually too narrow, so it needn't be nearer the real one than the gap without."], "values": {"r²SCAN_gap_without_the_coupling_eV": 2.57, "r²SCAN_gap_with_the_coupling_eV": 2.16, "valence_top_at": "Γ", "conduction_bottom_at": "zone-boundary point k = (0.5, 0, −0.5)", "valence_spin_splitting_meV": 0, "valence_spin_splitting_coefficient_α_eV_Å": 0, "conduction_spin_splitting_meV": 0, "conduction_spin_splitting_coefficient_α_eV_Å": 0}, "structure": {"cell": {"a": 6.561, "b": 6.545, "c": 8.273, "beta": 108.36}, "sites": [["Sr", "2e", 0.2227, 0.25, 0.048], ["Pb", "2e", 0.2553, 0.25, 0.5662], ["Si", "2e", 0.7802, 0.25, 0.2084], ["S", "2e", 0.5834, 0.25, 0.3654], ["S", "2e", 0.6268, 0.25, 0.9424], ["S", "4f", 0.0012, 0.4994, 0.7289]], "relaxed_in": "r²SCAN+rVV10", "starting_structure": "a calculated one from the Alexandria database"}, "ground_state": {"method": "r²SCAN+rVV10", "program": "dft", "energy_above_hull_meV_per_atom": 14, "magnetic_order": "none"}, "notes_on_the_results": {"notes": ["Without the coupling, neither edge is a threefold level that lies clear of the other bands, so no split-off energy is given."]}, "run_times": {"this_property": ["r²SCAN single point, 2 runs (14 atoms): 12 s (30 k-points) and 19 s (120 k-points) on 4 vCPUs (Intel Xeon).", "r²SCAN single point with band energies (14 atoms, 30 k-points, bands at 75 k-points): 14 s on 16 vCPUs (Intel Xeon).", "r²SCAN single point with band energies, 2 runs (14 atoms, 30 k-points): 16 s (bands at 10 k-points) and 22 s (bands at 31 k-points) on 4 vCPUs (Intel Xeon).", "r²SCAN+SOC single point with band energies (14 atoms, 30 k-points, with a search for the band edges over many further k-points): 12 s on 16 vCPUs (Intel Xeon).", "Together these used 12 vCPU-minutes."]}}